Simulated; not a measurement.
{"formula": "KBr", "space_group": "Fm-3m", "property": "the gap in a hybrid made for molecules, with unscreened exchange at long range", "method": {"name": "a long-range corrected hybrid, starting from the crystal as relaxed in r²SCAN+rVV10", "program": "dft", "settings": {"hybrid": "LC-wPBE"}, "run_in": "LC-ωPBE", "as_run": ["The DFT code calculated the crystal as relaxed in r²SCAN+rVV10, with no atom moved, in LC-ωPBE, which has no exact exchange at short range and 100% at long range, on PBE."], "in_general": "CAM-B3LYP (Yanai et al., 2004) and LC-ωPBE (Vydrov and Scuseria, 2006) lack a crystal's screening. Spin–orbit coupling and zero-point motion are left out. Allowing for those, in our tests CAM-B3LYP's gaps were 1 to 3 eV too wide in semiconductors and main-group oxides, and LC-ωPBE's 4 to 5, reaching 5 and 7 with partly filled d shells. CAM-B3LYP was within about 1 eV in alkali halides and alkaline-earth fluorides. The DFT code gives the levels and the moments. Our own scripts find the band edges, taking levels between the k-mesh's points from a like hybrid of shorter range."}, "notes": ["The DFT code calculated the crystal as relaxed in r²SCAN+rVV10, with no atom moved, in LC-ωPBE, which has no exact exchange at short range and 100% at long range, on PBE."], "structure": {"cell": {"a": 6.54}, "sites": [["K", "4a", 0, 0, 0], ["Br", "4b", 0.5, 0.5, 0.5]], "relaxed_in": "r²SCAN+rVV10", "starting_structure": "a measured one from the Crystallography Open Database"}, "values": {"band_gap_by_LC-ωPBE_in_eV": 10.81}, "notes_on_the_results": {"notes": ["Band gap (LC-ωPBE): 10.81 eV, direct, at Γ. r²SCAN+rVV10's own gap is 5.05 eV, and direct."]}, "run_times": {"this_calculation": ["LC-ωPBE single point (2 atoms, 4×4×4 k-mesh): 3 s on 16 vCPUs (Intel Xeon)."]}}